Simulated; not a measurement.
{"material": "amorphous SiO₂/largely crystalline HfO₂ with an oxide layer of 75% Al and 25% V", "family": "dipole layers between amorphous silica and largely crystalline hafnia", "design": {"dopant": "V", "codopant": "Al", "share": 75}, "added_cations_1e14_per_cm2": {"Al": 5.44, "V": 1.81}, "method": "Learned potentials made this structure. NEP89 quenched the two films, and PET-MAD relaxed them, and then, with every mass set to 25 u, melted the middle of the stack at 5000 K, held it at 3200 K for 4.5 ps, cooled it to 1400 K in 9 ps and then to 100 K, and relaxed it. r²SCAN at 500 eV (PAW, Γ point, dipole correction) then relaxed it for up to 12 steps, towards 0.12 eV/Å. Atoms tagged 0 stayed where the potentials put them, and those tagged 2 moved as one body. The undoped stacks' and crystalline oxides' values were calculated beforehand in the DFT code, with the same PAW files. A threshold shift is the vacuum step of a blank, which is the same stack with a layer of HfO₂, less this stack's.", "check_against_measurements": "This method missed its check: for six elements, differences between mean shifts were 0.32 V off, where 0.25 was allowed and predicting no change gives 0.44. That supports a large change's direction, and not its size. The other quantities are unchecked. Measured with Al alone, in other stacks: +40 mV for each 10¹⁴/cm² (Suarez-Segovia et al., IEEE Electron Device Letters), and +0.12 V for 0.56 nm of its oxide (Zheng et al., IEEE Transactions on Electron Devices, 2022). No measured shift was compared for V.", "limits": "There is no silicon channel, gate metal or fixed charge, and the layer was put at the interface by hand. The potentials have no explicit long-range electrostatics. PET-MAD's energies favour large dipoles more than r²SCAN's do, so it probably exaggerates differences between layers. The slab's free faces can set its gap. The melt's height is fixed by an assumed volume for each oxide, which the added thickness mostly repeats.", "note": "This is one small glass. Its step scatters from glass to glass by 0.6 to 1.2 V, depending on the layer, so only the mean of many is a prediction. A state's shares are as the DFT code divides it among the atoms, and another division would give other shares.", "zero_of_the_shifts": "The blank only adds HfO₂ to HfO₂, which should shift nothing, yet its vacuum step lies 0.26 ± 0.05 V from that of the stack with no layer, for an unknown cause. So the zero of these shifts is unsure by about that much, and those from the blank were mostly more negative than the measured ones.", "threshold_shift_of_all_cells_V": {"mean": 0.284, "standard_error": 0.077, "cells": 127, "mean_from_the_stack_with_no_layer": 0.555}, "r2SCAN": {"vacuum_step_hafnia_less_silica_eV": 1.393, "slab_gap_eV": 0.652, "highest_filled_state_shares": {"O": 0.95, "Si": 0.0, "Hf": 0.05, "V": 0.0, "Al": 0.0}, "lowest_empty_state_shares": {"O": 0.25, "Si": 0.0, "Hf": 0.02, "V": 0.72, "Al": 0.01}, "threshold_shift_V": -3.038, "largest_force_left_eV_per_angstrom": 0.119, "dopants": {"Al": {"effective_coordination_number": 3.91, "oxygen_bond_angstrom": 1.769, "share_of_its_oxygens_on_Si": 0.3, "share_of_its_oxygens_on_Hf": 0.55}, "V": {"effective_coordination_number": 3.8, "oxygen_bond_angstrom": 1.723, "share_of_its_oxygens_on_Si": 0.0, "share_of_its_oxygens_on_Hf": 0.67}}, "Si_O_Si_bridges": 45, "oxygens_on_one_Si": 6, "O_O_bonds": 0}, "structure_from_the_learned_potentials": {"cell_angstrom": [10.5, 10.5, 29.0], "elements": "O O O O O O Si Si Si O O O Si O Si Si Si Si O O O O O Si O O O Si O O Si O O O Si O O O Si O O Si O O O O O Si Si O Si O O O O O Si O O Si O Si O Si Si Si O O Si O O O O Hf Hf O Hf Hf O O Hf O O O Hf O O O O O O O Hf O Hf O O O O O Hf Hf O O O Hf Hf Hf O Hf O Hf O O O Hf O Hf O O O O O Hf O O O O O Hf O O Hf O Hf O O O Hf O O Hf Hf O V O O O Al O O Al O O V Al O O O Al Al O O O O Al", "tags": "1100110000001101000110000111010110110110110000010000101110000101010101111222211212222121212221212122212221121111211212122121111222121111111122121111111111111111111111", "positions_angstrom": [[0.316, 6.184, 12.304], [3.632, 5.508, 10.89], [2.245, 6.961, 6.066], [9.739, 0.756, 5.279], [0.603, 1.213, 11.189], [6.548, 9.559, 10.484], [4.377, 3.445, 6.847], [8.325, 4.834, 6.628], [2.793, 5.748, 6.994], [3.972, 4.904, 6.215], [1.731, 2.239, 8.917], [9.006, 8.667, 5.607], [6.452, 9.076, 12.018], [4.858, 9.007, 12.587], [6.05, 4.673, 8.855], [8.205, 0.793, 12.611], [5.438, 9.182, 6.684], [8.047, 7.608, 6.404], [8.058, 1.578, 7.05], [2.841, 2.398, 11.355], [3.927, 8.051, 10.371], [2.16, 9.079, 7.816], [0.265, 2.458, 6.856], [9.608, 6.411, 8.638], [4.755, 3.789, 8.408], [6.966, 3.899, 9.972], [2.826, 1.63, 17.015], [0.046, 10.175, 11.29], [3.973, 8.956, 6.008], [8.72, 4.434, 11.967], [6.451, 1.424, 6.928], [7.413, 2.2, 12.096], [4.542, 1.199, 13.037], [10.213, 9.863, 7.486], [10.103, 5.092, 11.356], [0.604, 3.871, 10.869], [1.187, 9.284, 5.409], [5.643, 6.127, 9.447], [3.674, 1.029, 11.667], [9.506, 5.06, 7.74], [9.49, 5.978, 10.156], [0.923, 7.585, 12.943], [5.422, 9.258, 8.327], [1.712, 4.614, 7.466], [3.032, 2.526, 6.734], [6.487, 8.022, 6.277], [5.645, 2.652, 6.216], [4.086, 6.548, 9.734], [9.346, 2.083, 6.19], [3.34, 6.514, 8.307], [2.411, 8.58, 6.281], [6.914, 4.845, 7.474], [7.22, 7.889, 12.755], [8.411, 7.38, 8.013], [0.495, 9.482, 9.919], [8.944, 0.026, 11.41], [1.4, 2.465, 10.532], [0.404, 7.352, 8.41], [8.251, 6.157, 5.691], [1.647, 2.975, 7.488], [6.047, 0.08, 6.124], [3.436, 8.699, 11.772], [5.942, 1.275, 8.461], [7.324, 3.767, 11.525], [10.173, 9.781, 5.865], [5.637, 10.449, 9.399], [8.738, 3.546, 5.706], [4.571, 0.654, 10.38], [0.667, 8.96, 8.43], [5.921, 4.196, 12.357], [0.264, 8.988, 12.389], [2.746, 10.169, 11.762], [5.656, 0.136, 17.574], [2.074, 4.467, 22.188], [9.071, 4.461, 22.194], [0.322, 0.326, 21.897], [0.327, 7.051, 23.29], [7.383, 3.734, 19.326], [8.153, 3.802, 17.321], [7.325, 5.576, 21.91], [9.832, 6.946, 15.741], [7.325, 0.327, 21.904], [5.576, 5.907, 23.721], [0.306, 3.047, 21.706], [3.823, 1.798, 23.29], [7.428, 1.778, 19.216], [2.072, 0.658, 23.707], [2.783, 4.127, 19.524], [5.571, 3.095, 23.674], [2.021, 9.669, 19.949], [2.082, 8.351, 23.653], [3.841, 8.3, 21.701], [0.318, 1.799, 23.289], [6.841, 10.395, 12.942], [3.832, 7.053, 23.289], [0.985, 9.976, 17.089], [9.078, 8.348, 23.667], [5.913, 8.89, 15.097], [2.078, 5.911, 23.713], [2.066, 3.097, 23.656], [5.577, 9.712, 22.185], [10.321, 6.147, 19.274], [9.074, 0.653, 23.714], [3.827, 0.327, 21.895], [5.582, 8.349, 23.664], [7.567, 10.438, 18.935], [6.798, 7.331, 19.856], [5.577, 4.462, 22.197], [3.776, 8.65, 17.691], [9.906, 0.148, 15.622], [9.01, 4.618, 20.079], [4.767, 1.878, 16.73], [5.569, 0.652, 23.712], [5.012, 5.836, 16.544], [1.158, 0.357, 14.746], [7.321, 1.799, 23.296], [0.704, 1.732, 18.965], [9.073, 9.712, 22.187], [4.725, 6.753, 19.427], [9.08, 5.905, 23.718], [3.831, 3.048, 21.708], [2.499, 7.663, 12.52], [3.829, 5.575, 21.905], [1.656, 3.285, 18.16], [1.734, 6.798, 19.591], [9.142, 10.0, 20.065], [8.683, 7.32, 19.584], [9.065, 3.096, 23.672], [7.319, 3.046, 21.711], [2.075, 9.716, 22.181], [7.71, 3.44, 14.703], [0.324, 5.573, 21.904], [4.412, 4.882, 18.612], [8.979, 0.982, 13.946], [3.171, 8.022, 19.652], [6.408, 8.091, 17.519], [3.004, 4.357, 16.936], [4.74, 3.292, 15.188], [0.34, 10.385, 18.974], [5.44, 3.21, 17.92], [0.321, 8.298, 21.704], [7.33, 7.052, 23.296], [6.132, 2.647, 13.987], [7.331, 8.297, 21.706], [5.161, 9.144, 16.893], [0.281, 4.604, 18.116], [10.289, 7.195, 17.536], [3.892, 10.201, 15.547], [7.427, 8.139, 14.542], [6.073, 9.262, 19.884], [6.891, 5.69, 18.445], [3.948, 4.866, 15.554], [8.978, 8.815, 15.042], [8.975, 10.416, 17.502], [9.01, 3.586, 15.927], [4.303, 5.013, 12.37], [5.645, 4.346, 20.15], [0.816, 7.442, 14.519], [9.919, 4.955, 15.409], [2.243, 0.197, 16.077], [5.137, 10.315, 14.234], [7.686, 6.658, 15.511], [9.98, 2.216, 16.117], [3.718, 5.32, 13.895], [6.041, 1.102, 15.169], [6.616, 6.373, 16.88]]}, "structure_after_r2SCAN": {"cell_angstrom": [10.5, 10.5, 29.0], "elements": "O O O O O O Si Si Si O O O Si O Si Si Si Si O O O O O Si O O O Si O O Si O O O Si O O O Si O O Si O O O O O Si Si O Si O O O O O Si O O Si O Si O Si Si Si O O Si O O O O Hf Hf O Hf Hf O O Hf O O O Hf O O O O O O O Hf O Hf O O O O O Hf Hf O O O Hf Hf Hf O Hf O Hf O O O Hf O Hf O O O O O Hf O O O O O Hf O O Hf O Hf O O O Hf O O Hf Hf O V O O O Al O O Al O O V Al O O O Al Al O O O O Al", "tags": "1100110000001101000110000111010110110110110000010000101110000101010101111222211212222121212221212122212221121111211212122121111222121111111122121111111111111111111111", "positions_angstrom": [[0.295, 6.18, 12.301], [3.614, 5.463, 10.825], [2.245, 6.961, 6.066], [9.739, 0.756, 5.279], [0.567, 1.222, 11.162], [6.526, 9.588, 10.474], [4.377, 3.445, 6.847], [8.325, 4.834, 6.628], [2.793, 5.748, 6.994], [3.972, 4.904, 6.215], [1.731, 2.239, 8.917], [9.006, 8.667, 5.607], [6.407, 9.095, 12.008], [4.809, 9.029, 12.534], [6.05, 4.673, 8.855], [8.142, 0.827, 12.562], [5.438, 9.182, 6.684], [8.047, 7.608, 6.404], [8.058, 1.578, 7.05], [2.81, 2.409, 11.332], [3.896, 8.04, 10.351], [2.16, 9.079, 7.816], [0.265, 2.458, 6.856], [9.608, 6.411, 8.638], [4.755, 3.789, 8.408], [6.976, 3.909, 9.948], [2.684, 1.689, 16.851], [0.016, 10.18, 11.286], [3.973, 8.956, 6.008], [8.684, 4.448, 11.955], [6.451, 1.424, 6.928], [7.351, 2.213, 12.016], [4.504, 1.208, 12.981], [10.213, 9.863, 7.486], [10.073, 5.097, 11.364], [0.565, 3.878, 10.84], [1.187, 9.284, 5.409], [5.644, 6.134, 9.428], [3.63, 1.027, 11.634], [9.506, 5.06, 7.74], [9.477, 5.986, 10.149], [0.883, 7.59, 12.952], [5.422, 9.258, 8.327], [1.712, 4.614, 7.466], [3.032, 2.526, 6.734], [6.487, 8.022, 6.277], [5.645, 2.652, 6.216], [4.085, 6.544, 9.73], [9.346, 2.083, 6.19], [3.34, 6.514, 8.307], [2.411, 8.58, 6.281], [6.914, 4.845, 7.474], [7.168, 7.9, 12.721], [8.411, 7.38, 8.013], [0.479, 9.503, 9.901], [8.917, 0.045, 11.392], [1.368, 2.474, 10.53], [0.404, 7.352, 8.41], [8.251, 6.157, 5.691], [1.647, 2.975, 7.488], [6.047, 0.08, 6.124], [3.392, 8.702, 11.747], [5.942, 1.275, 8.461], [7.284, 3.786, 11.517], [10.173, 9.781, 5.865], [5.614, 10.456, 9.4], [8.738, 3.546, 5.706], [4.511, 0.661, 10.327], [0.667, 8.96, 8.43], [5.879, 4.22, 12.317], [0.213, 8.968, 12.347], [2.697, 10.172, 11.705], [5.406, 0.167, 17.503], [1.824, 4.553, 22.075], [8.821, 4.547, 22.081], [0.072, 0.412, 21.783], [0.077, 7.137, 23.176], [7.139, 3.759, 19.274], [8.056, 3.824, 17.293], [7.075, 5.662, 21.796], [9.741, 7.063, 15.753], [7.075, 0.413, 21.79], [5.326, 5.993, 23.607], [0.056, 3.133, 21.592], [3.573, 1.884, 23.176], [7.137, 1.805, 19.07], [1.822, 0.744, 23.593], [2.595, 4.137, 19.341], [5.32, 3.181, 23.561], [1.794, 9.716, 19.825], [1.832, 8.437, 23.539], [3.591, 8.386, 21.588], [0.068, 1.885, 23.175], [6.791, 10.425, 12.902], [3.582, 7.139, 23.176], [0.823, 10.061, 16.986], [8.827, 8.434, 23.553], [5.823, 8.944, 15.018], [1.828, 5.997, 23.599], [1.815, 3.183, 23.542], [5.327, 9.798, 22.072], [10.116, 6.206, 19.261], [8.823, 0.739, 23.601], [3.576, 0.413, 21.781], [5.332, 8.435, 23.551], [7.35, 10.465, 18.825], [6.58, 7.357, 19.8], [5.326, 4.548, 22.084], [3.553, 8.665, 17.571], [9.786, 0.24, 15.579], [8.763, 4.699, 19.976], [4.623, 1.936, 16.669], [5.318, 0.738, 23.599], [4.86, 5.905, 16.395], [1.02, 0.387, 14.627], [7.071, 1.885, 23.183], [0.539, 1.794, 18.825], [8.822, 9.798, 22.074], [4.514, 6.819, 19.289], [8.83, 5.991, 23.605], [3.581, 3.134, 21.595], [2.45, 7.675, 12.491], [3.579, 5.661, 21.791], [1.448, 3.356, 17.981], [1.566, 6.804, 19.565], [8.923, 10.092, 19.948], [8.449, 7.383, 19.459], [8.814, 3.182, 23.559], [7.069, 3.132, 21.598], [1.825, 9.802, 22.068], [7.669, 3.523, 14.679], [0.073, 5.659, 21.79], [4.2, 4.957, 18.494], [8.85, 1.106, 13.911], [2.957, 8.073, 19.58], [6.208, 8.146, 17.419], [2.805, 4.422, 16.76], [4.676, 3.349, 15.083], [0.139, 10.46, 18.884], [5.269, 3.309, 17.799], [0.071, 8.384, 21.59], [7.079, 7.138, 23.183], [6.123, 2.668, 13.991], [7.081, 8.383, 21.593], [4.94, 9.174, 16.799], [0.095, 4.708, 18.046], [10.17, 7.334, 17.539], [3.744, 10.192, 15.421], [7.341, 8.182, 14.519], [5.852, 9.3, 19.762], [6.688, 5.712, 18.349], [3.815, 4.902, 15.44], [8.889, 8.894, 14.963], [8.779, 10.507, 17.383], [8.957, 3.686, 15.926], [4.241, 4.968, 12.323], [5.398, 4.425, 20.039], [0.764, 7.483, 14.52], [9.82, 5.079, 15.404], [2.102, 0.236, 15.961], [5.052, 10.358, 14.2], [7.596, 6.733, 15.504], [9.979, 2.334, 16.055], [3.554, 5.328, 13.78], [5.947, 1.133, 15.15], [6.448, 6.435, 16.81]]}, "run_times": ["melt and quench of 2 cells with the learned potential PET-MAD, 64 runs (166 atoms): 2,394 to 5,449 s each on 4 vCPUs (AMD EPYC, Intel Xeon).", "r²SCAN relaxation, 128 runs (166 atoms): 111 to 646 s each on 16 vCPUs (AMD EPYC, Intel Xeon).", "HSE06 single point, 4 runs (166 atoms): 408 to 1,117 s each on 16 vCPUs (AMD EPYC, Intel Xeon)."]}